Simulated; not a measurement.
{"fragment": "MoHF4", "formula": "MoHF4", "face": "Mo(110)", "about": "Part of a network of reactions for the thermal atomic layer deposition of Mo on itself. The slab was cut from the crystal at rev-vdW-DF2's lattice (a = 3.149 Å), and is 6.7 Å thick, with its lowest 50% of atoms held. In rev-vdW-DF2's tests of this slab with Cl, CO and an adatom, a finer k-mesh than the energies' moved an energy of adsorption by up to 0.03 eV (1.5%), a wider cell (where the site was the same) by 0.02 eV (0.8%), and more held layers by 0.02 eV (0.9%), where the percentages are of those energies' mean size. ", "method": "Plane-wave PAW DFT. rev-vdW-DF2 made the structures and vibrations, from starts that learned potentials proposed, and r²SCAN+rVV10, optB88-vdW and RPBE are single points on those structures. optB88-vdW is close kin to rev-vdW-DF2, so their agreement shows little, and RPBE has no dispersion, so it binds large fragments too weakly. A star marks what is adsorbed. Each fragment is alone in its cell on a clean face, where a film that grows is crowded and rough. Energies are electronic, with no zero-point energy unless they say so. The slab is Mo64, with its lowest 32 atoms held, in a cell of 1.12 nm² by 25 Å, with a dipole correction. Its k-mesh is 2×2 shifted for structures and 3×3 for energies, which are extrapolated from a Gaussian smearing of 0.2 eV. Each energy had a search for lower electronic states. rev-vdW-DF2's also tested for a magnet, and the other methods have spin only where it found one. Free molecules and solids were relaxed in rev-vdW-DF2 too, in cells and meshes of their own, and each method has one cutoff for them and the slab. Atoms count as bonded within 1.22 times the sum of their covalent radii plus 0.1 Å, and hollows of different stacking aren't told apart. Wavenumbers are with the slab held still, so by the reduced mass the stretch of a bond to one of its atoms is too low, by up to about half where that atom is much the lighter.", "search": "The learned potential PET-MAD relaxed 112 starts, which were made by docking it at random sites. It then tried 96 changes to the lowest. Another learned potential relaxed 144 more starts. DFT relaxed 5 of the proposed structures.", "known_errors": ["Against 9 binding energies of H, O and small molecules on Ru, Rh and Ir, derived from measurements, the mean absolute error was 0.33 eV (29% of the mean size) in rev-vdW-DF2, 0.49 (43%) in r²SCAN+rVV10, 0.33 (29%) in optB88-vdW and 0.29 (25%) in RPBE. In rev-vdW-DF2, all of them were too strong. RPBE's error is mostly that of NH₃ and two alkanes, which it binds too weakly or not at all. In rev-vdW-DF2, 7 differences between them of over 0.2 eV (0.61 on average) were 25% off, and 100% had the right sign. So rev-vdW-DF2 missed our pass mark (0.2 eV and 25%, with differences under 50% off and 85% right in sign). Trends between faces are barely tested. No measured case had a halogen, a precursor or a large ligand, or was on Mo or a compound.", "In all 26 whole reactions that were checked against tabulated enthalpies (of metal halides, carbonyls and RuO₄), all four methods put the way from the gaseous precursor to the film too far uphill, by a mean 1.6 to 1.9 eV a molecule (47% to 57% of the mean size). Their spread doesn't show this error, and how it's shared among the steps is unknown.", "A random 75 early fragments were searched again, about three times as hard and from another seed. In rev-vdW-DF2 that found a state over 0.1 eV lower (3% of a mean formation energy) in 6 of them, by at most 0.8 eV. The larger ones among them had had about 50 to 65 starts on PET-MAD, where later ones have 112."], "first_starts_that_became_something_else_on_PET-MAD": {"MoF4* + H*": 51, "MoHF3* + F*": 21, "MoF3* + F* + H*": 10, "MoHF2* + 2 F*": 8, "others": 1}, "formation_energy_eV": {"reaction": "Mo(solid) + 4 HF(g) → MoHF4* + 1.5 H2(g)", "rev-vdW-DF2": -4.12, "r²SCAN+rVV10": -4.67, "optB88-vdW": -4.5, "RPBE": -2.99, "range": "1.68 eV, 41% of their mean size (0.55 eV without RPBE)", "signs": "agree"}, "in_rev-vdW-DF2": {"bonded": "Mo to 4 Mo; F to 1 Mo (×3); H to 1 Mo", "bonds_to_the_slab_Å": {"Mo1–Mo(s)": [2.49, 2.7, 2.92, 2.92], "F2–Mo(s)": [2.11], "F3–Mo(s)": [2.13], "F4–Mo(s)": [2.11], "H6–Mo(s)": [1.84]}, "own_bonds_Å": {"Mo1–F2": 2.05, "Mo1–F3": 2.09, "Mo1–F4": 2.05, "Mo1–F5": 1.91, "Mo1–H6": 1.88}, "bader_charge_e": -1.41, "bader_charges_e": {"Mo1": 1.58, "F2": -0.67, "F3": -0.68, "F4": -0.67, "F5": -0.6, "H6": -0.37}, "work_function_eV": {"clean": 4.84, "with_it": 5.75}, "d_band_centre_of_the_bonded_atoms_when_clean_eV": -0.21, "largest_move_of_a_slab_atom_Å": 0.13, "wavenumbers_cm-1": "62 82 104 136 146 163 193 212 271 275 317 327 424 437 451 597 1171 1485", "poses_and_their_eV_above_it_on_the_structures_mesh": [["Mo to 4 Mo; F to 1 Mo (×3); H to 1 Mo", 0.0], ["Mo to 4 Mo; F to 1 Mo (×3); H to 1 Mo", 0.27]], "structure_Å": "Mo1 0.00 0.00 2.04; F2 1.58 -1.29 2.22; F3 -1.21 -1.70 2.19; F4 -1.75 1.06 2.22; F5 0.22 0.31 3.91; H6 1.08 1.53 1.86; Mo(s) -1.90 1.10 0.11; Mo(s) -1.07 -1.51 0.08; Mo(s) 0.87 1.23 0.05; Mo(s) 1.67 -1.42 0.11"}, "doubts": ["Some of these results are doubtful; see the notes after them."], "notes_on_the_results": {"doubts": ["In DFT 3 of its 5 starts didn't stay whole, and the lowest of those became MoHF3* + F*, so this minimum may be a high and short-lived one, whose energy is no guide to how strongly the face binds it."]}, "run_times": ["a search for a fragment's poses with the learned potential PET-MAD (70 atoms): 804 s on 16 vCPUs (Intel Xeon).", "relaxations with a learned potential, and not DFT (70 atoms): 32 s on one shared H100.", "rev-vdW-DF2 relaxation of a slab, 6 runs (64 to 70 atoms): 29 to 501 s each on 16 vCPUs (AMD EPYC, Intel Xeon).", "rev-vdW-DF2 single point on a slab, with a search for lower electronic states, 3 runs (64 to 70 atoms): 20 to 348 s each on 16 vCPUs (AMD EPYC).", "r²SCAN+rVV10 single point on a slab, with a search for lower electronic states, 2 runs (64 to 70 atoms): 166 to 579 s each on 16 vCPUs (AMD EPYC, Intel Xeon).", "optB88-vdW single point on a slab, with a search for lower electronic states, 2 runs (64 to 70 atoms): 41 to 163 s each on 16 vCPUs (AMD EPYC, Intel Xeon).", "RPBE single point on a slab, with a search for lower electronic states, 2 runs (64 to 70 atoms): 45 to 47 s each on 16 vCPUs (AMD EPYC).", "rev-vdW-DF2 force constants of an adsorbate by finite differences in the DFT code (70 atoms): 694 s on 16 vCPUs (Intel Xeon)."]}